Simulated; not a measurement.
{"formula": "Y3RhIn2Al3", "space_group": "P-62m", "property": "orbital make-up of the electronic states", "method": {"name": "r²SCAN, with Löwdin's projections of the states", "program": "our DFT code", "known_error": "In our tests on 61 crystals, our DFT code and VASP agreed within 0.05 eV on a centre and 1 point on a share nine times in ten, but another choice of orbitals often changes a share by 10 to 60% of itself, and typically moves a centre by 0.1 eV, or by 0.3 for an early metal's d and 0.7 for a metal's p."}, "notes": ["Our DFT code projects the states on free atoms' orbitals, made orthogonal by Löwdin's method, and our own script averages over energy, so counts and shares are approximate.", "A shell's centre is the mean energy of the middle 80% of its filled states, over all its element's atoms, and its marks are the means around their 10% and 90% points. Its count includes its share of the bonds, so a formally empty shell has one too.", "Energies are from the Fermi level, and states are counted down to −12 eV, or −17 for Y 4d, In 5s, In 5p and Al 3p. A shell may have gaps between its marks, so its centre is a mean and needn't be a level. Weight in a distant band can pull a mark far out, and the centre too.", "Densities of states are of both spins, and are converged to about 5%, except beside narrow peaks and in dips. Those at the Fermi level are averaged over about 0.1 eV, so beside a steep edge they take in its tail.", "The rest of the states lies in shells that aren't named, such as most elements' outer s, or in no orbital, as between the atoms. Most metals' empty p shells aren't projected on, so their neighbours' counts and shares take in part of that weight.", "The d shell of Y is wide enough to take in part of the neighbours' states, so its weight in the filled states and at the Fermi level can be too high.", "These states are calculated without spin–orbit coupling, which would split In 5p."], "structure": {"cell": {"a": 7.158, "c": 4.423}, "sites": [["Y", "3f", 0.3998, 0, 0], ["Rh", "1a", 0, 0, 0], ["In", "2d", "1/3", "2/3", 0.5], ["Al", "3g", 0.779, 0, 0.5]], "relaxed_in": "r²SCAN", "starting_structure": "a calculated one from the Alexandria database"}, "values": {"filled_shells": {"Y 4d": {"electrons_per_atom": 2.0, "centre_eV": -1.92, "lower_mark_eV": -5.6, "upper_mark_eV": -0.4}, "Rh 4d": {"electrons_per_atom": 8.4, "centre_eV": -2.44, "lower_mark_eV": -3.7, "upper_mark_eV": -1.2}, "In 5s": {"electrons_per_atom": 1.1, "centre_eV": -5.92, "lower_mark_eV": -7.8, "upper_mark_eV": -2.8}, "In 5p": {"electrons_per_atom": 2.4, "centre_eV": -2.05, "lower_mark_eV": -5.5, "upper_mark_eV": -0.5}, "Al 3p": {"electrons_per_atom": 2.2, "centre_eV": -2.81, "lower_mark_eV": -6.6, "upper_mark_eV": -0.5}}, "states_at_the_fermi_level_per_eV_per_atom": 0.32, "mean_states_per_eV_per_atom_in_ranges_from_the_fermi_level": {"−1.5 to 0 eV": 0.68, "−0.3 to 0 eV": 0.41, "0 to 0.3 eV": 0.26, "0 to 1.5 eV": 0.36}, "shares_at_the_fermi_level_percent": {"Y 4d": 44, "Al 3p": 24, "In 5p": 15, "Rh 4d": 8, "In 5s": 1, "the rest": 9}, "states_at_the_fermi_level_per_eV_per_atom_of_its_element": {"Y 4d": 0.41, "Rh 4d": 0.23, "In 5s": 0.008, "In 5p": 0.21, "Al 3p": 0.22}}, "ground_state": {"method": "r²SCAN", "program": "our DFT code", "energy_above_hull_meV_per_atom": 15, "magnetic_order": "none"}, "notes_on_the_results": {"notes": ["Within 1.5 eV of the Fermi level the density of states, per eV and atom and averaged over about 0.1 eV, is highest (1.00) at −0.60 eV. Within 1.5 eV of the Fermi level it is lowest (0.25) at +0.15 eV."]}, "run_times": {"this_property": ["Our DFT code, r²SCAN single point with density of states (9 atoms, 288 k-points, 1,815-point k-mesh for the density of states): 21 s on 16 vCPUs (AMD EPYC)."]}}